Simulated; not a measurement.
{"material": "amorphous SiO₂/largely crystalline HfO₂ with an oxide layer of 75% Sc and 25% Mg", "family": "dipole layers between amorphous silica and largely crystalline hafnia", "design": {"dopant": "Mg", "codopant": "Sc", "share": 75}, "added_cations_1e14_per_cm2": {"Mg": 1.81, "Sc": 5.44}, "method": "Learned potentials made this structure. NEP89 quenched the two films, and PET-MAD relaxed them, and then, with every mass set to 25 u, melted the middle of the stack at 5000 K, held it at 3200 K for 4.5 ps, cooled it to 1400 K in 9 ps and then to 100 K, and relaxed it. r²SCAN at 500 eV (PAW, Γ point, dipole correction) then relaxed it for up to 12 steps, towards 0.12 eV/Å. Atoms tagged 0 stayed where the potentials put them, and those tagged 2 moved as one body. The undoped stacks' and crystalline oxides' values were calculated beforehand in the DFT code, with the same PAW files. A threshold shift is the vacuum step of a blank, which is the same stack with a layer of HfO₂, less this stack's.", "check_against_measurements": "This method missed its check: for six elements, differences between mean shifts were 0.32 V off, where 0.25 was allowed and predicting no change gives 0.44. That supports a large change's direction, and not its size. The other quantities are unchecked. Measured with Sc alone, in other stacks: −0.05 V for a whole film of its oxide, with fixed charge taken out (Adachi et al., ECS Transactions 11(4), 157, 2007).", "limits": "There is no silicon channel, gate metal or fixed charge, and the layer was put at the interface by hand. The potentials have no explicit long-range electrostatics. PET-MAD's energies favour large dipoles more than r²SCAN's do, so it probably exaggerates differences between layers. The slab's free faces can set its gap. The melt's height is fixed by an assumed volume for each oxide, which the added thickness mostly repeats.", "note": "This is one small glass. Its step scatters from glass to glass by 0.6 to 1.2 V, depending on the layer, so only the mean of many is a prediction. A state's shares are as the DFT code divides it among the atoms, and another division would give other shares.", "zero_of_the_shifts": "The blank only adds HfO₂ to HfO₂, which should shift nothing, yet its vacuum step lies 0.26 ± 0.05 V from that of the stack with no layer, for an unknown cause. So the zero of these shifts is unsure by about that much, and those from the blank were mostly more negative than the measured ones. This layer's mean shift is negative from the blank and positive from the stack with no layer, so the calculation doesn't show which way it moves a threshold.", "threshold_shift_of_all_cells_V": {"mean": -0.183, "standard_error": 0.07, "cells": 128, "mean_from_the_stack_with_no_layer": 0.082}, "r2SCAN": {"vacuum_step_hafnia_less_silica_eV": -0.42, "slab_gap_eV": 3.165, "highest_filled_state_shares": {"O": 0.96, "Si": 0.0, "Hf": 0.04, "Mg": 0.0, "Sc": 0.0}, "lowest_empty_state_shares": {"O": 0.39, "Si": 0.01, "Hf": 0.36, "Mg": 0.0, "Sc": 0.24}, "threshold_shift_V": -1.583, "largest_force_left_eV_per_angstrom": 0.105, "dopants": {"Mg": {"effective_coordination_number": 4.77, "oxygen_bond_angstrom": 2.003, "share_of_its_oxygens_on_Si": 0.56, "share_of_its_oxygens_on_Hf": 0.78}, "Sc": {"effective_coordination_number": 4.66, "oxygen_bond_angstrom": 2.091, "share_of_its_oxygens_on_Si": 0.52, "share_of_its_oxygens_on_Hf": 0.48}}, "Si_O_Si_bridges": 38, "oxygens_on_one_Si": 20, "O_O_bonds": 0}, "structure_from_the_learned_potentials": {"cell_angstrom": [10.5, 10.5, 29.0], "elements": "O O Si O Si Si Si O O O O Si O O O O O O O Si O Si O Si O Si Si O O Si O Si O O O O O Si O O Si O Si Si O O Si O O O O Si Si O O O Si O Si O O O O O O O O Si O Si Si O Hf O O Hf O Hf O O Hf O Hf O O O O O Hf Hf O O Hf O O O O Hf O O Hf O O O O O O O Hf Hf O O O O Hf O Hf O Hf Hf O O Hf Hf Hf O O Hf O O Hf O Hf O O O O Hf O Hf O O O O O O O O O Mg Sc Sc O O O Sc O O Sc Mg Sc O Sc", "tags": "0111000110110110100101010110110110111100010001011111101100011000100111012211111112222121122112112121121111221221212222211222112122222111221121211111111111111111111", "positions_angstrom": [[1.367, 3.552, 9.068], [0.032, 4.975, 10.786], [7.012, 4.674, 9.493], [6.549, 5.179, 10.979], [2.68, 0.043, 7.273], [1.785, 3.06, 7.572], [7.221, 2.867, 5.957], [4.011, 5.936, 12.182], [8.944, 9.24, 11.181], [1.906, 1.447, 7.505], [6.359, 9.48, 11.444], [3.807, 7.51, 12.158], [5.672, 4.278, 8.66], [0.905, 4.895, 16.514], [1.408, 5.453, 12.963], [3.459, 10.0, 8.619], [9.678, 1.21, 13.565], [0.466, 3.497, 6.647], [2.461, 7.602, 8.599], [2.917, 0.002, 15.754], [6.526, 1.433, 5.556], [0.232, 6.01, 12.04], [8.234, 2.994, 7.309], [7.608, 9.991, 10.58], [9.153, 5.465, 6.579], [6.597, 4.333, 12.358], [8.406, 2.498, 10.945], [6.089, 9.77, 6.79], [7.8, 1.028, 10.956], [5.989, 9.403, 13.024], [8.081, 5.749, 8.897], [0.094, 9.04, 10.931], [10.009, 2.395, 10.754], [5.876, 3.805, 6.17], [2.445, 10.085, 14.251], [0.28, 7.478, 11.329], [6.997, 5.243, 13.666], [0.684, 3.518, 10.528], [10.291, 7.312, 7.892], [7.688, 7.738, 7.367], [4.943, 3.433, 7.48], [7.867, 3.276, 12.274], [8.811, 6.591, 7.7], [9.366, 3.856, 6.427], [3.839, 0.305, 6.125], [3.854, 8.255, 10.72], [5.399, 0.698, 6.522], [1.744, 3.06, 11.654], [9.167, 3.886, 14.64], [8.552, 6.239, 15.488], [5.652, 0.374, 13.635], [9.19, 0.322, 19.238], [8.567, 5.312, 14.13], [5.242, 8.067, 8.58], [7.8, 3.301, 9.723], [8.7, 1.725, 15.924], [3.756, 8.474, 9.151], [8.5, 3.417, 5.037], [6.584, 8.789, 7.957], [4.822, 8.312, 13.156], [9.359, 6.025, 12.94], [1.533, 9.385, 6.976], [3.312, 3.668, 7.27], [7.314, 9.8, 9.006], [7.278, 8.786, 13.813], [0.505, 9.265, 9.369], [5.182, 1.82, 7.712], [1.877, 8.49, 14.116], [5.262, 3.495, 12.705], [9.685, 2.317, 14.786], [1.046, 8.33, 8.155], [0.715, 10.14, 11.938], [8.483, 9.685, 22.428], [4.985, 0.62, 23.956], [8.787, 9.42, 15.621], [3.727, 7.585, 16.858], [1.444, 9.57, 20.22], [6.69, 4.819, 19.496], [8.423, 9.712, 20.179], [9.288, 3.57, 17.894], [10.171, 3.623, 19.743], [10.231, 5.553, 22.147], [1.479, 4.434, 22.432], [3.233, 0.297, 22.144], [3.232, 5.544, 22.138], [3.622, 5.368, 17.522], [10.233, 0.302, 22.136], [7.058, 8.797, 17.575], [3.351, 8.72, 19.851], [6.733, 7.02, 23.529], [1.481, 0.619, 23.957], [3.662, 4.142, 14.967], [6.657, 8.48, 19.505], [1.478, 3.061, 23.907], [3.152, 2.065, 13.352], [2.435, 2.347, 17.968], [4.978, 3.062, 23.91], [0.448, 7.736, 19.226], [3.231, 3.018, 21.95], [2.084, 8.355, 18.08], [4.914, 2.127, 14.203], [8.48, 5.872, 23.963], [2.356, 7.96, 12.714], [1.581, 4.103, 20.209], [2.17, 6.859, 19.977], [3.465, 0.151, 18.907], [10.232, 8.275, 21.95], [6.732, 8.274, 21.946], [7.361, 2.742, 17.156], [10.233, 7.023, 23.535], [4.982, 5.871, 23.952], [7.277, 6.661, 19.564], [10.233, 3.026, 21.949], [8.359, 4.138, 20.34], [3.233, 7.017, 23.525], [3.232, 8.27, 21.942], [10.234, 1.769, 23.53], [6.734, 0.301, 22.139], [6.733, 1.767, 23.534], [3.075, 5.191, 19.479], [5.141, 9.526, 20.36], [8.484, 0.619, 23.956], [1.482, 9.684, 22.428], [3.233, 1.767, 23.535], [1.512, 0.532, 18.585], [4.85, 4.867, 20.27], [8.482, 8.314, 23.902], [4.51, 1.492, 17.838], [4.982, 8.312, 23.9], [8.484, 3.061, 23.904], [4.982, 4.429, 22.432], [6.733, 5.548, 22.14], [8.483, 4.436, 22.434], [5.432, 6.922, 15.926], [10.29, 5.712, 19.139], [10.114, 7.459, 17.425], [1.484, 8.313, 23.901], [4.984, 9.683, 22.428], [8.064, 1.121, 18.443], [9.728, 5.483, 17.157], [1.484, 5.872, 23.958], [10.38, 1.479, 19.575], [6.727, 3.022, 21.953], [0.818, 2.422, 14.938], [4.673, 7.646, 18.745], [2.414, 7.626, 15.359], [6.139, 3.222, 15.539], [0.287, 8.64, 14.336], [7.007, 4.815, 17.479], [7.76, 0.003, 16.808], [9.205, 9.682, 13.674], [3.046, 4.328, 12.877], [6.108, 1.012, 16.825], [1.51, 0.044, 16.597], [5.688, 2.929, 18.54], [7.301, 7.891, 15.756], [10.178, 9.871, 18.311], [3.626, 1.495, 15.865], [2.121, 3.446, 16.139], [0.07, 9.029, 16.381], [5.214, 4.941, 16.102], [4.027, 9.541, 16.406], [1.351, 1.371, 12.884]]}, "structure_after_r2SCAN": {"cell_angstrom": [10.5, 10.5, 29.0], "elements": "O O Si O Si Si Si O O O O Si O O O O O O O Si O Si O Si O Si Si O O Si O Si O O O O O Si O O Si O Si Si O O Si O O O O Si Si O O O Si O Si O O O O O O O O Si O Si Si O Hf O O Hf O Hf O O Hf O Hf O O O O O Hf Hf O O Hf O O O O Hf O O Hf O O O O O O O Hf Hf O O O O Hf O Hf O Hf Hf O O Hf Hf Hf O O Hf O O Hf O Hf O O O O Hf O Hf O O O O O O O O O Mg Sc Sc O O O Sc O O Sc Mg Sc O Sc", "tags": "0111000110110110100101010110110110111100010001011111101100011000100111012211111112222121122112112121121111221221212222211222112122222111221121211111111111111111111", "positions_angstrom": [[1.367, 3.552, 9.068], [0.085, 5.014, 10.806], [7.009, 4.683, 9.498], [6.574, 5.211, 10.977], [2.68, 0.043, 7.273], [1.785, 3.06, 7.572], [7.221, 2.867, 5.957], [4.065, 6.007, 12.201], [8.969, 9.238, 11.152], [1.906, 1.447, 7.505], [6.387, 9.526, 11.458], [3.844, 7.579, 12.181], [5.672, 4.278, 8.66], [0.997, 4.988, 16.5], [1.461, 5.496, 12.974], [3.459, 10.0, 8.619], [9.727, 1.286, 13.573], [0.466, 3.497, 6.647], [2.461, 7.602, 8.599], [3.013, 0.105, 15.767], [6.526, 1.433, 5.556], [0.291, 6.06, 12.05], [8.234, 2.994, 7.309], [7.636, 10.002, 10.577], [9.153, 5.465, 6.579], [6.658, 4.39, 12.37], [8.423, 2.521, 10.939], [6.089, 9.77, 6.79], [7.858, 1.036, 10.947], [6.032, 9.478, 13.043], [8.081, 5.749, 8.897], [0.123, 9.074, 10.94], [10.019, 2.447, 10.726], [5.876, 3.805, 6.17], [2.522, 10.181, 14.266], [0.359, 7.519, 11.328], [7.078, 5.322, 13.651], [0.711, 3.547, 10.542], [10.291, 7.312, 7.892], [7.688, 7.738, 7.367], [4.943, 3.433, 7.48], [7.902, 3.308, 12.266], [8.811, 6.591, 7.7], [9.366, 3.856, 6.427], [3.839, 0.305, 6.125], [3.852, 8.295, 10.724], [5.399, 0.698, 6.522], [1.775, 3.089, 11.665], [9.243, 3.974, 14.599], [8.631, 6.333, 15.5], [5.697, 0.457, 13.638], [9.289, 0.473, 19.249], [8.636, 5.41, 14.139], [5.242, 8.067, 8.58], [7.772, 3.297, 9.719], [8.779, 1.852, 15.937], [3.756, 8.474, 9.151], [8.5, 3.417, 5.037], [6.584, 8.789, 7.957], [4.856, 8.396, 13.168], [9.424, 6.123, 12.946], [1.533, 9.385, 6.976], [3.312, 3.668, 7.27], [7.314, 9.8, 9.006], [7.327, 8.876, 13.832], [0.505, 9.265, 9.369], [5.182, 1.82, 7.712], [1.945, 8.581, 14.158], [5.323, 3.567, 12.735], [9.75, 2.41, 14.774], [1.046, 8.33, 8.155], [0.721, 10.186, 11.944], [8.619, 9.856, 22.46], [5.121, 0.792, 23.988], [8.852, 9.545, 15.628], [3.821, 7.713, 16.903], [1.564, 9.722, 20.241], [6.82, 4.953, 19.535], [8.537, 9.869, 20.202], [9.373, 3.727, 17.926], [10.298, 3.775, 19.772], [10.366, 5.724, 22.179], [1.615, 4.605, 22.464], [3.369, 0.468, 22.176], [3.367, 5.715, 22.17], [3.733, 5.52, 17.572], [10.369, 0.473, 22.168], [7.179, 8.933, 17.607], [3.481, 8.882, 19.89], [6.869, 7.191, 23.561], [1.617, 0.79, 23.989], [3.74, 4.23, 14.985], [6.774, 8.627, 19.542], [1.614, 3.232, 23.939], [3.217, 2.16, 13.39], [2.519, 2.468, 17.978], [5.114, 3.234, 23.943], [0.588, 7.861, 19.244], [3.367, 3.19, 21.982], [2.205, 8.503, 18.107], [4.99, 2.222, 14.241], [8.616, 6.044, 23.995], [2.402, 8.025, 12.758], [1.709, 4.262, 20.238], [2.302, 7.007, 20.01], [3.571, 0.28, 18.906], [10.368, 8.447, 21.982], [6.868, 8.445, 21.978], [7.453, 2.884, 17.179], [10.369, 7.194, 23.567], [5.118, 6.042, 23.984], [7.378, 6.802, 19.567], [10.369, 3.197, 21.981], [8.512, 4.334, 20.376], [3.369, 7.189, 23.557], [3.368, 8.441, 21.974], [10.37, 1.94, 23.562], [6.87, 0.472, 22.171], [6.869, 1.938, 23.566], [3.21, 5.34, 19.534], [5.271, 9.699, 20.39], [8.619, 0.79, 23.988], [1.618, 9.855, 22.46], [3.368, 1.938, 23.567], [1.609, 0.655, 18.606], [4.989, 5.025, 20.306], [8.618, 8.486, 23.934], [4.6, 1.649, 17.877], [5.117, 8.483, 23.932], [8.62, 3.232, 23.936], [5.118, 4.6, 22.464], [6.869, 5.72, 22.172], [8.618, 4.607, 22.466], [5.534, 7.041, 15.962], [10.445, 5.848, 19.148], [10.237, 7.594, 17.438], [1.62, 8.484, 23.933], [5.12, 9.854, 22.46], [8.155, 1.261, 18.452], [9.853, 5.622, 17.173], [1.62, 6.043, 23.99], [10.472, 1.626, 19.589], [6.863, 3.193, 21.985], [0.885, 2.499, 14.914], [4.794, 7.82, 18.771], [2.504, 7.73, 15.398], [6.21, 3.34, 15.563], [0.361, 8.756, 14.377], [7.077, 4.94, 17.507], [7.835, 0.141, 16.818], [9.264, 9.768, 13.686], [3.106, 4.39, 12.894], [6.178, 1.143, 16.843], [1.617, 0.155, 16.618], [5.792, 3.062, 18.582], [7.378, 8.003, 15.8], [10.272, 10.029, 18.311], [3.707, 1.6, 15.883], [2.199, 3.521, 16.129], [0.133, 9.177, 16.405], [5.293, 5.062, 16.142], [4.139, 9.647, 16.389], [1.44, 1.42, 12.931]]}, "run_times": ["melt and quench of 2 cells with the learned potential PET-MAD, 64 runs (163 atoms): 2,967 to 6,470 s each on 4 vCPUs (AMD EPYC, Intel Xeon).", "r²SCAN relaxation, 128 runs (163 atoms): 99 to 826 s each on 16 vCPUs (AMD EPYC, Intel Xeon).", "HSE06 single point, 4 runs (163 atoms): 669 to 952 s each on 16 vCPUs (Intel Xeon)."]}